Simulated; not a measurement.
{"formula": "CaSeO4", "space_group": "I4_1/a", "property": "band gap under pressure", "method": {"name": "r²SCAN, from cells of slightly less and more volume with the shape and atoms relaxed, at 0 K", "program": "dft", "known_error": "In our tests of r²SCAN on nine mostly stiff crystals without moments, the gap's dE/d ln V was on average 1.0 eV from the measured one and its dE/dP 7 meV per GPa, though a soft crystal's error per GPa can be many times that."}, "notes": ["The remaining notes are on the crystal's structure and ground state.", "The gap in r²SCAN is typically 20 to 30% too narrow, by our tests."], "values": {"gap_slope_with_pressure_meV_per_GPa": 40.5, "gap_slope_with_log_volume_eV": -3.53, "least_direct_gap_slope_with_log_volume_eV": -3.27, "hydrostatic_bulk_modulus_GPa": 87.1}, "structure": {"origin_choice": 2, "cell": {"a": 5.055, "c": 11.631}, "sites": [["Ca", "4a", 0, 0.25, 0.125], ["Se", "4b", 0, 0.25, 0.625], ["O", "16f", 0.1319, 0.009, 0.7014]], "relaxed_in": "r²SCAN", "starting_structure": "a calculated one from the Materials Project"}, "ground_state": {"method": "r²SCAN", "program": "dft", "energy_above_hull_meV_per_atom": 0, "band_gap_eV": 4.46, "magnetic_order": "none"}, "notes_on_the_results": {"notes": ["With 2% less and more volume (steps of 0.02 in ln V), and the shape and atoms relaxed, the pressure changes by +1.84 and −1.65 GPa, which is a bulk modulus of 87.1 GPa. Each 1% of volume changes a by 0.27% and c by 0.47%.", "The r²SCAN gap changes by +72 meV when squeezed and by −70 meV when stretched, so dE/d ln V is −3.53 eV and dE/dP is 40.5 meV per GPa.", "The least direct gap changes by +66 meV when squeezed and by −65 meV when stretched, so its dE/d ln V is −3.27 eV and its dE/dP is 37.5 meV per GPa."]}, "run_times": {"this_property": ["r²SCAN relaxation in a fixed cell, 5 runs (12 atoms, 256 k-points): from 6 s (2 steps) to 9 s (3 steps) on 16 vCPUs (AMD EPYC), summing to 39 s.", "r²SCAN single point with band energies, 3 runs (12 atoms, 75 k-points, bands at 26 k-points): 8 to 9 s each on 4 vCPUs (AMD EPYC), summing to 26 s.", "Together these used 12 vCPU-minutes."]}}